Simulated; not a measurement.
{"formula": "Ni9Ge2As", "space_group": "P4/mmm", "property": "optical response and colour of a metal", "method": {"name": "r²SCAN", "program": "dft", "known_error": "In our tests on 21 metals, its reflectance near 633 nm missed the measured one by 4 percentage points in the median, but by 19 to 28 in copper, TiN and AuAl₂, and in an earlier test by 38 in VN."}, "notes": ["The spectrum is that of independent particles, without local fields or spin–orbit coupling. The free electrons' damping isn't calculated, but taken as 0.1 eV. The transitions between bands are smeared by 0.1 eV, and their lifetimes, which would smooth peaks and dips, are left out.", "A reflectance is a flat surface's at normal incidence, and the colour is that of its mirror reflection in daylight. They and ε are means over polarisations. The film is free-standing and has that mean ε, and the sunlight is AM1.5G. The sphere is far smaller than the wavelength, and a value for a range is a mean over photon energy.", "The lowest plasmon is taken as the first energy at which ε₁ rises through zero with an ε₂ under 2, or under 5 if that zero is sharp. The strongest peak of energy loss can lie far higher. Over 8 eV ε₁ often grazes zero, so the plasmon can be many eV wide, and another zero could have counted. Its energy hasn't been tested against measurement."], "structure": {"cell": {"a": 3.537, "c": 10.616}, "sites": [["Ni", "1a", 0, 0, 0], ["Ni", "2e", 0, 0.5, 0.5], ["Ni", "2g", 0, 0, 0.3327], ["Ni", "4i", 0, 0.5, 0.1668], ["Ge", "2h", 0.5, 0.5, 0.3352], ["As", "1c", 0.5, 0.5, 0]], "relaxed_in": "r²SCAN", "starting_structure": "a calculated one from the Alexandria database"}, "values": {"unscreened_plasma_energy_of_free_electrons_eV": 2.44, "least_unscreened_plasma_energy_over_polarisations_eV": 2.13, "polarisation_of_plasmon_and_onset": "across c", "lowest_plasmon_eV": 18.67, "interband_onset_eV": null, "reflectance_percent": {"450 nm": 58, "550 nm": 67, "633 nm": 72, "650 nm": 72}, "permittivity_at_633_nm": {"ε1": -17, "ε2": 28}, "interband_ε2": {"0.5 eV": 27, "0.75 eV": 28, "1 eV": 47, "1.25 eV": 75, "1.5 eV": 59, "2 eV": 25, "3 eV": 9.2, "5 eV": 9.0}, "plasmonic_quality_−ε1/ε2_at_633_nm": 0.62, "colour_CIELAB": {"L*": 85, "a*": 0, "b*": 9, "C*": 9}, "sunlight_absorbed_by_an_opaque_piece_percent": 35, "daylight_through_a_10_nm_film_percent": 20, "width_of_hyperbolic_range_eV": 0.0, "absorption_of_a_small_sphere_in_water_um2_per_um3": {"400 to 700 nm": 17, "700 to 1350 nm": 2.1}, "mean_interband_ε2_from_800_to_2500_nm": 49}, "ground_state": {"method": "r²SCAN", "program": "dft", "energy_above_hull_meV_per_atom": 20, "magnetic_order": "none"}, "notes_on_the_results": {"notes": ["The free electrons' plasma energy is 2.44 eV (2.6 across c and 2.1 along c). The plasmon is given for light polarised across c, where the crystal conducts best. That polarisation's ε₁ first rises through zero at 0.36 eV, but with an ε₂ of 42 that is too damped to count as a plasmon. The lowest zero that is sharp, or has little loss, is the plasmon at 18.67 eV.", "Up to 8 eV, the mean ε₂ of the transitions between bands has local peaks of 74 at 1.3 eV and 11 at 4.3 eV. For light polarised across c, the ε₂ of the transitions between bands is already over 1 at 0.3 eV, the lowest energy that is looked at, so no onset is given. A clear window, in which it stays under 1 just above the plasmon, is looked for only where the plasmon lies under 5 eV.", "Between 0.5 and 5 eV, a small sphere of it in water absorbs with its most prominent peak at 3.80 eV, where its cross-section for each volume is 41 μm² per μm³ and ε is 0.41 + 7.8i for the polarisation that absorbs most. The sphere's plasmon needs ε₁ near −3.5 and a small ε₂.", "From 7.80 eV to 8 eV, the highest that is looked at, ε₁ is negative for one polarisation and positive for another, and that is the widest of several such stretches. But to count as hyperbolic it has to be larger in size than ε₂ in both, and no such range is 0.05 eV wide. Within that stretch it comes nearest at 7.99 eV, where ε is −0.16 + 5.0i across c and 0.09 + 5.1i along c."]}, "run_times": {"this_property": ["r²SCAN single point with independent-particle optics (12 atoms, 432 k-points, 195 bands, k·p interpolation between the k-points): 2.8 min on 4 vCPUs (AMD EPYC)."]}}